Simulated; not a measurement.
{"formula": "KCaPu2Br8", "space_group": "P2/m", "property": "relaxed structure and formation energy", "method": {"name": "r²SCAN+rVV10", "program": "dft", "known_error": "On compounds of Pa to Cm in our tests, with or without rVV10, it missed over 50 measured formation enthalpies by 0.07 to 0.08 eV per atom and 147 volumes by 2.2% on average."}, "notes": ["A learned potential took the relaxation's first steps, and DFT finished it. No distortion of lower symmetry was looked for, except any that an order of spins or orbitals brings, so the crystal may be unstable against one.", "The values with spin–orbit coupling rest on a further run, with no atom moved and the spins started along c. All the others leave it out. With Pa to Cm we haven't tested the coupling's effect on the formation energy against measurement, and it can differ much between functionals and between programs.", "The hull is built from a list of measured and predicted phases of these elements, in the same method. Most of those were relaxed by a learned potential and then loosely by DFT, which in a few left the potential's cell as it was.", "In our tests the cohesive energies of Th to Cm missed by up to 1 eV per atom.", "The density takes Pu's mass number as 244.", "The states at the Fermi level are averaged over about 0.1 eV.", "A label such as Br1 counts that element's sites, in the structure's order.", "The formation energy is relative to bcc K, fcc Ca, distorted δ-Pu (not its usual form, antiferromagnetic in r²SCAN+rVV10, unlike the real metal) and solid Br₂.", "Our list of phases has no other structure of this formula, so none was compared.", "A partly filled 5f shell has several states in r²SCAN, and a calculation can end in one that is up to 0.1 eV per atom above the lowest, with another gap and another ranking of the magnetic orders. In our tests, r²SCAN's volumes for metals with moments on plutonium ran from 6% too small to 10% too large. In our tests, r²SCAN put plutonium's dihalides, Pu₂Cl₅ and Pu₂Br₅ 50 to 150 meV per atom below mixtures of the metal and the trihalide. That is doubtful, since a study of the phase diagram of Pu and PuCl₃ found no lower chloride (Los Alamos report LADC-5728).", "The moments on plutonium are the spins alone, without the orbital moment, which opposes the spin and is usually as large or larger. The real moments on plutonium, and their order, may be quite different, and in many such metals they vanish. With five 5f electrons plutonium's real moment is about 1 μB at most, and with six it is zero, so a larger spin here doesn't mean a larger real moment.", "Plutonium has no stable isotope, so this crystal is radioactive.", "Without a U, r²SCAN+rVV10 can turn an insulating oxide or halide with moments into a metal.", "r²SCAN+rVV10 can give a metal moments that are too large, or that the real one lacks, and can choose the wrong order."], "caution": "Some of these results are doubtful; see the notes after them.", "structure": {"cell": {"a": 6.714, "b": 9.012, "c": 6.999, "beta": 91.15}, "sites": [["K", "1a", 0, 0, 0], ["Ca", "1b", 0, 0.5, 0], ["Pu", "2l", 0.5, 0.252, 0.5], ["Br", "2m", 0.2592, 0, 0.6284], ["Br", "2n", 0.2506, 0.5, 0.6538], ["Br", "4o", 0.2539, 0.2727, 0.1533]], "relaxed_in": "r²SCAN+rVV10", "before_relaxation": {"source": "a calculated one from the Alexandria database", "space_group": "P2/m", "cell": {"a": 6.891, "b": 9.075, "c": 7.166, "beta": 91.59}, "sites": [["K", "1a", 0, 0, 0], ["Ca", "1b", 0, 0.5, 0], ["Pu", "2l", 0.5, 0.2526, 0.5], ["Br", "2m", 0.2729, 0, 0.6343], ["Br", "2n", 0.2655, 0.5, 0.6616], ["Br", "4o", 0.2438, 0.2745, 0.1668]]}}, "values": {"formation_energy_eV_per_atom": -1.999, "energy_above_hull_meV_per_atom": 49, "cohesive_energy_eV_per_atom": 3.87, "band_gap_eV": 0.0, "states_at_fermi_level_per_eV_per_atom": 0.43, "unenhanced_sommerfeld_coefficient_mJ_per_K2_per_mol_of_atoms": 1.02, "density_g_per_cm3": 4.73, "volume_Å3_per_atom": 35.28, "magnetic_order": "ferromagnetic", "kind_of_order_is_decided_in_this_method": false, "net_moment_μB_per_formula_unit": 11.0, "formation_energy_with_spin_orbit_eV_per_atom": -1.954, "band_gap_with_spin_orbit_eV": 0.0, "states_at_fermi_level_with_spin_orbit_per_eV_per_atom": 0.76, "dimensions_of_bonding": 3, "is_polar": false, "nearest_neighbours_Å": {"Ca–Br": 2.86, "Pu–Br": 2.91, "K–Br": 3.16}, "neighbours": {"K": "6 Br (2 at 3.16 and 4 at 3.17 Å) [KBr₆ octahedron, angles 78 to 102°]", "Ca": "6 Br (4 at 2.86 and 2 at 2.98 Å) [CaBr₆ octahedron]", "Pu": "6 Br (2 at 2.91, 2 at 2.94 and 2 at 3.00 Å) [PuBr₆ octahedron, angles 79 to 99°]", "Br1": "2 Pu at 2.94 Å and 1 K at 3.16 Å", "Br2": "1 Ca at 2.98 Å and 2 Pu at 3.00 Å", "Br3": "1 Ca at 2.86 Å, 1 Pu at 2.91 Å and 1 K at 3.17 Å"}, "lowest_mixture_of_other_formulas": [{"formula": "Pu2Br5", "space_group": "P2_1/m", "share_of_atoms": 0.583, "formation_energy_eV_per_atom": -1.935, "structure_is_by_analogy": true}, {"formula": "KCaBr3", "space_group": "Cmcm", "share_of_atoms": 0.417, "formation_energy_eV_per_atom": -2.205, "structure_is_from": "the Materials Project"}], "energy_above_that_mixture_meV_per_atom": 49}, "notes_on_the_results": {"notes": ["Through its 6 Br, Ca shares corners with 8 Pu. Through its 6 Br, Pu shares edges with 2 Pu, and corners with 4 Ca. That count leaves out K.", "The magnetic order is undecided, since the lowest states are too close to rank with confidence.", "Any gap is under 0.05 eV. Its Fermi level lies about 0.1 eV above a gap of about 0.4 eV, with 1 electron between them for every 12 atoms. DFT can miss strong correlation in the 5f bands of plutonium, so the real states at the Fermi level may be quite different.", "Spin–orbit coupling's change in the states at the Fermi level is so large that it may come from a sharp peak in the density of states, and is then unreliable."]}, "run_times": {"relaxation_and_ground_state": ["The learned potential PET-OMat, first guess at the structure, which DFT may not use (12 atoms): 9 s on 4 vCPUs (Intel Xeon).", "r²SCAN+rVV10 single point (12 atoms, 24 k-points, spin-polarised): 2.4 min on 4 vCPUs (Intel Xeon).", "r²SCAN+rVV10 single point, 21 runs (spin-polarised, light settings): from 33 s (12 atoms, 60 k-points) to 2.4 min (24 atoms, 3×3×3 k-mesh) on 16 vCPUs (Intel Xeon), summing to 27 min.", "r²SCAN+rVV10 relaxation, 5 runs (spin-polarised): from 5.1 min (12 atoms, 200 k-points, 2 steps) to 8.4 min (24 atoms, 112 k-points, 4 steps) on 16 vCPUs (Intel Xeon), summing to 34 min.", "r²SCAN+rVV10 single point with band energies, 2 runs (12 atoms, 224 k-points, spin-polarised): 2.5 min (bands at 186 k-points) and 3.1 min (bands at 5 k-points) on 16 vCPUs (Intel Xeon).", "r²SCAN+rVV10 single point with density of states (12 atoms, 54 k-points, 432-point k-mesh for the density of states, spin-polarised): 69 s on 16 vCPUs (Intel Xeon).", "r²SCAN+rVV10+SOC single point with density of states (12 atoms, 54 k-points, 432-point k-mesh for the density of states): 9.5 min on 16 vCPUs (Intel Xeon).", "Together these used 21 vCPU-hours."]}}